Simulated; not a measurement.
{"formula": "Cs2ZnGe3S8", "space_group": "P2_1/c", "property": "relaxed structure and ground state", "method": {"name": "vdW-DF2", "program": "VASP 6.6.1", "in_general": "The crystal is relaxed with density functional theory in VASP, a plane-wave PAW code, using vdW-DF2, a nonlocal van der Waals functional, with spin. DFT starts from a learned potential's guess (PET-MAD or PET-OMat) where that lies near the starting structure, and from the starting structure too where the guess goes far. A few collinear magnetic orders are tried wherever a moment survives, and the relaxation keeps the starting symmetry unless such an order lowers it. All this is at 0 K, for perfectly ordered crystals, without zero-point energy, spin–orbit coupling or a Hubbard U. VASP gives the energies, forces and stresses, and our own optimiser moves the atoms and the cell, with the stress corrected for the finite cutoff."}, "structure": {"cell": {"a": 7.491, "b": 17.668, "c": 15.532, "beta": 124.45}, "sites": [["Cs", "4e", 0.1645, 0.058, 0.3908], ["Cs", "4e", 0.2204, 0.6536, 0.4441], ["Zn", "4e", 0.1996, 0.1474, 0.7364], ["Ge", "4e", 0.3107, 0.6486, 0.7721], ["Ge", "4e", 0.4643, 0.0202, 0.1945], ["Ge", "4e", 0.4766, 0.6823, 0.2073], ["S", "4e", 0.1909, 0.6458, 0.8762], ["S", "4e", 0.1601, 0.5465, 0.6515], ["S", "4e", 0.1655, 0.7474, 0.1563], ["S", "4e", 0.3246, 0.0342, 0.8465], ["S", "4e", 0.3129, 0.2349, 0.3353], ["S", "4e", 0.3482, 0.1392, 0.1199], ["S", "4e", 0.3574, 0.5627, 0.1321], ["S", "4e", 0.326, 0.1502, 0.6249]], "relaxed_in": "vdW-DF2", "starting_structure": "a calculated one from the Open Quantum Materials Database", "before_relaxation": {"space_group": "P2_1/c", "cell": {"a": 7.311, "b": 17.079, "c": 14.728, "beta": 116.02}, "sites": [["Cs", "4e", 0.1329, 0.0613, 0.3893], ["Cs", "4e", 0.2206, 0.6509, 0.4546], ["Zn", "4e", 0.2406, 0.1464, 0.743], ["Ge", "4e", 0.2767, 0.6491, 0.7772], ["Ge", "4e", 0.4628, 0.0204, 0.2021], ["Ge", "4e", 0.4766, 0.6847, 0.2061], ["S", "4e", 0.1095, 0.6475, 0.8701], ["S", "4e", 0.1696, 0.5441, 0.6673], ["S", "4e", 0.1764, 0.7418, 0.175], ["S", "4e", 0.3317, 0.0344, 0.8494], ["S", "4e", 0.3411, 0.2457, 0.3546], ["S", "4e", 0.3617, 0.1408, 0.1315], ["S", "4e", 0.3883, 0.5632, 0.1346], ["S", "4e", 0.3928, 0.149, 0.6312]]}}, "values": {"volume_Å3_per_atom": 30.27, "density_g_per_cm3": 3.16, "formation_energy_eV_per_atom": -0.79, "band_gap_eV": 1.76, "least_direct_gap_eV": 1.77, "magnetic_order": "none"}, "notes_on_the_results": {"notes": ["Relaxed Cs₂ZnGe₃S₈: space group P2_1/c, 56 atoms in the primitive cell, 30.27 Å³ per atom, 3.16 g/cm³", "Neighbours: Cs1 has 10 S at 3.52 to 4.36 Å, 1 Zn at 4.29 Å and 3 Ge (1 at 4.36, 1 at 4.38 and 1 at 4.49 Å) [1 more S at 5.11 Å]. Cs2 has 10 S at 3.67 to 4.25 Å [1 more S at 4.56 Å]. Zn has 4 S at 2.40 to 2.45 Å [ZnS₄ tetrahedron, angles 107 to 113°]. Ge1, Ge2 and Ge3 have 4 S at 2.23 to 2.38 Å [GeS₄ tetrahedron, angles 95 to 116°]. S1 has 1 Ge at 2.25 Å, 1 Zn at 2.41 Å (Ge–S–Zn 107°) and 3 Cs (1 at 3.62, 1 at 3.67 and 1 at 4.36 Å). S2 and S7 have 2 Ge at 2.30 to 2.38 Å (85 to 102° apart) and 3 Cs at 3.72 to 4.25 Å. S3 and S6 have 2 Ge at 2.30 to 2.36 Å (85 to 101° apart) and 2 Cs at 3.80 to 3.98 Å. S4 and S5 have 1 Ge at 2.23 Å, 1 Zn at 2.44 to 2.45 Å (Ge–S–Zn 102 to 103°) and 3 Cs at 3.58 to 4.15 Å. S8 has 1 Ge at 2.25 Å, 1 Zn at 2.40 Å (Ge–S–Zn 107°) and 1 Cs at 3.52 Å. The shortest Ge–Ge distance is 3.16 Å and Zn–Ge 3.63 Å.", "DFT ends in this structure both from the starting structure and from a learned potential's guess.", "Formation energy: −0.790 eV per atom, from bcc Cs (space group Im-3m), hcp Zn (space group P6_3/mmc), Ge (space group Fd-3m) and orthorhombic S₈ (space group Fddd).", "Magnetism: no moments survive from a start with parallel spins.", "Band gap (vdW-DF2): 1.76 eV, indirect, from a point near k = (0, 0.33, 0) to Γ. At their nearest, the two edges' k-points lie 0.12 Å⁻¹ apart. The least direct gap is 1.77 eV, at Γ. Here k is in the reciprocal axes of the conventional cell."]}, "run_times": {"this_calculation": ["The learned potential PET-MAD, first guess at the structure, which DFT may not use (56 atoms): 15 s on 4 vCPUs (Intel Xeon).", "VASP, vdW-DF2 single point, 3 runs (56 atoms): from 6.2 min (4 k-points, spin-polarised, light settings) to 21 min (20 k-points) on 32 vCPUs, summing to 42 min.", "The learned potential PET-OMat, finite-difference Hessian to precondition DFT's relaxation, 3 runs (56 atoms): 19 to 27 s each on 4 vCPUs, summing to 65 s.", "VASP, vdW-DF2 relaxation, 3 runs (56 atoms): from 14 min (3 k-points, 3 steps) to 58 min (3 k-points, 12 steps) on 32 vCPUs, summing to 1.8 h.", "VASP, vdW-DF2 single point with band energies (56 atoms, 6 k-points, bands at 74 k-points): 85 min on 32 vCPUs (AMD EPYC).", "Together these used 125 vCPU-hours."]}}